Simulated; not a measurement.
{"formula": "NaLi3V4O12", "space_group": "C2", "property": "effective masses", "method": {"name": "r²SCAN without spin–orbit coupling or phonons, as the bare bands' conductivity masses, averaged over each edge's carriers at 300 K", "program": "The DFT code and BoltzTraP2 26.3.1"}, "notes": ["A carrier's mass is the harmonic mean over directions.", "The distance to the next band is the least at one k-point, among the states within 0.1 eV of the edge.", "Coordinates of k are in the reciprocal axes of the conventional cell.", "The remaining notes are on the crystal's structure and ground state.", "In a chromate or an alkali metal's vanadate, the gap in r²SCAN can be too wide, as four were by 15 to 23% in our tests."], "caution": "Some of these results are doubtful; see the notes after them.", "values": {"electron_mass_mₑ": 11, "electron_masses_by_direction_mₑ": {"at 2° from c": 5.0, "at 2° from the normal to the bc plane": 23, "along b": 27}, "electron_density_of_states_mass_mₑ": 15, "effective_density_of_conduction_states_at_300_K_per_cm3": 1.5e+21, "conduction_bottom_at": "near k = (0.77, 0.06, −0.23)", "distance_to_the_next_conduction_band_eV": 0.01, "hole_mass_mₑ": 5.2, "hole_masses_by_direction_mₑ": {"at 4° from the normal to the bc plane": 3.4, "along b": 4.0, "at 4° from c": 29}, "hole_density_of_states_mass_mₑ": 6.5, "effective_density_of_valence_states_at_300_K_per_cm3": 4.2e+20, "valence_top_at": "Γ", "distance_to_the_next_valence_band_eV": 0.1}, "structure": {"cell": {"a": 10.129, "b": 9.09, "c": 5.744, "beta": 110.8}, "sites": [["Na", "2a", 0, 0.0056, 0], ["Li", "2a", 0, 0.3833, 0], ["Li", "2b", 0, 0.1937, 0.5], ["Li", "2b", 0, 0.5157, 0.5], ["V", "4c", 0.2025, 0.6973, 0.9917], ["V", "4c", 0.209, 0.8834, 0.4978], ["O", "4c", 0.1156, 0.3831, 0.3962], ["O", "4c", 0.1236, 0.191, 0.8962], ["O", "4c", 0.1422, 0.8085, 0.7189], ["O", "4c", 0.1477, 0.0511, 0.4339], ["O", "4c", 0.1389, 0.7829, 0.2125], ["O", "4c", 0.1338, 0.5326, 0.9101]], "relaxed_in": "r²SCAN", "starting_structure": "a calculated one from the Materials Project"}, "ground_state": {"method": "r²SCAN", "program": "dft", "energy_above_hull_meV_per_atom": 9, "magnetic_order": "none"}, "notes_on_the_results": {"notes": ["The remaining notes are on the crystal's structure and ground state.", "The crystal's relaxation moved far from the starting structure.", "Started from a learned potential's guess instead, DFT relaxes the crystal into another form, with space group C2 and 12.86 Å³ per atom, which is 6 meV per atom lower, and which the energy above the hull doesn't count."], "on_the_method": {"known_error": "We have no test on bands as narrow as its electrons' and holes', whose masses depend strongly on the functional, and whose real carriers often hop as small polarons."}}, "run_times": {"this_property": ["r²SCAN single point with band energies, 5 runs (20 atoms, 36 k-points): from 6 s (bands at 66 k-points) to 37 s (bands at 320 k-points) on 16 vCPUs, summing to 1.8 min.", "r²SCAN single point with band energies (20 atoms, 36 k-points, bands at 1 k-point): 9 s on 4 vCPUs (AMD EPYC).", "BoltzTraP2, band interpolation and Boltzmann transport (20 atoms, 9 bands, 584 irreducible k-points): 12 s on 4 vCPUs (Intel Xeon).", "Together these used 31 vCPU-minutes."]}}